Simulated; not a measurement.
{"property": "binding energies and charge levels of a defect pair", "host": "bulk 2H-MoS₂", "formula": "MoS2", "space_group": "P6_3/mmc", "defect": "C on a site of S next to W on a site of Mo", "symbol": "C_S–W_Mo", "method": "The defects' values and the gaps are calculated by DFT, and not measured. The main ones are the hybrid HSE06's, with r²SCAN's beside them where those were obtained. The program is the DFT code, a plane-wave PAW code, at 420 eV, with one mean-value k-point in each supercell. In every functional the cell is held at the measured lattice, and the host's sites and the distances between them are r²SCAN's. At each charge r²SCAN relaxed many starts in the small cell (sites, bonds made or broken, spins and random moves), and the best of those in the main cell. HSE06 then relaxed the best few at the charges that might be stable, with further starts where a carrier might settle on one atom. Charged cells have Kumagai and Oba's correction (Phys. Rev. B 89, 195205), by our own code, with the static permittivity. Band edges are the perfect crystal's in the same functional, a hybrid's from a coarse mesh plus r²SCAN's change to a fine one, and they aren't shifted to the measured gap. As a check of the size, r²SCAN's lowest structures were relaxed again in the large cell. There is no spin–orbit coupling, dispersion term or vibrational energy. Each run's spin is collinear and fixed. Open shells with no net spin were tried only on dangling bonds in a covalent crystal, or where some moments had turned over by themselves. Holes on separate anions were mostly tried only with parallel spins, so their net spin is undecided.", "known_error": "Against 60 measured levels of pairs, most of them in Si and none a deep one in an oxide, this method's HSE06 missed by 0.09 eV on average and by at most 0.42, so close levels or spins may be in the wrong order, and 14 of the 60 came out metastable or at or beyond a band's edge. Against 18 measured binding energies HSE06 missed by 0.21 eV on average and by at most 0.74, nearly always binding too strongly. Other functionals' values weren't checked against measurements. Levels in wide-gap oxides and nitrides are probably less sure, since they move with the share of exact exchange. The large cell moved about 95% of r²SCAN's levels and bindings by 0.09 eV or less, though it tends to move a layered host's further. Searching 61 defects again, with three times the random moves, found a lower state in HSE06 for 5 of them, by 0.2 to 0.5 eV, and at 7 of 183 stable charges.", "definitions": "The two parts are nearest neighbours of their kinds of site, and an interstitial lies beside its partner or on an atom beside it. A binding energy is the separate parts' energy less the pair's, so it's positive where they attract. At a fixed charge the parts share it in the cheapest way that their counted states allow, which may leave a hole (h⁺) or an electron (e⁻) to the crystal. At a given Fermi level each has its own stable charge, and electrons come and go at that level. A neutral defect is the lowest of its neutral state and its charged ones with their carriers given to the crystal, at the band's edge or self-trapped. Each charge has the lowest sites, shape and spin that were found for it, so a level may join states on unlike sites. Levels are thermodynamic. Stable charges, structures and unlabelled values are HSE06's. A level at or just beyond an edge is of a localised state, and may lie inside the real gap, above all where HSE06's is too narrow. Another functional's values are for the same charges, from its own valence band, and may lie outside its own gap. They're left out where no such state was obtained in it, or its lowest isn't counted. A state isn't counted if a carrier has over 30% of its weight spread on the far half of the atoms, so shallow, hydrogen-like levels are missing, and such a donor or acceptor shows as charged across the gap. Nor is one in which the host breaks down at an extreme charge, by joining its anions with more holes than the parts bring or by further atoms leaving their sites, though most that have a milder charge's shape do count, as do most pairs with v_O at +2. Such states weren't searched in full. A state's energy is its cell's less the perfect cell's, with its electrons exchanged at the valence band's top and no reservoir for its atoms. Its nearest atoms are in Å from its middle. An atom's moment is the spin in its share of the cell, which can be a neighbour's dangling bond's. A small v is a vacancy.", "notes_with_values_in_HSE06_unless_they_name_another_method": [], "band_gap_eV": {"HSE06": 1.44, "r2SCAN": 1.0}, "binding_energies": {"at_fixed_charge": [{"reaction": "C_S(0) + W_Mo(0) → C_S–W_Mo(0)", "binding_eV": {"HSE06": 0.01, "r2SCAN": 0.03, "r2SCAN_in_the_large_cell": 0.03}}, {"reaction": "C_S(-1) + W_Mo(0) → C_S–W_Mo(-1)", "binding_eV": {"HSE06": 0.0, "r2SCAN": 0.02, "r2SCAN_in_the_large_cell": 0.03}}], "by_fermi_level_in_HSE06": [{"fermi_level": "the valence band's top", "reaction": "C_S(0) + W_Mo(0) → C_S–W_Mo(0)", "binding_eV": {"HSE06": 0.01}}, {"fermi_level": "mid-gap", "reaction": "C_S(-1) + W_Mo(0) → C_S–W_Mo(-1)", "binding_eV": {"HSE06": 0.0}}, {"fermi_level": "the conduction band's bottom", "reaction": "C_S(-2) + W_Mo(0) → C_S–W_Mo(-1) + e⁻", "binding_eV": {"HSE06": -0.02}}], "between_neutral_defects_in_HSE06": {"binding_eV": {"HSE06": 0.01}, "with_their_carriers_in_the_crystal": []}}, "stable_charges_in_HSE06": [0, -1], "charge_transition_levels": [{"transition": "(0/-1)", "above_valence_band_eV": {"HSE06": 0.64, "r2SCAN": 0.38, "r2SCAN_in_the_large_cell": 0.36}, "below_conduction_band_in_HSE06_eV": 0.8}], "levels_at_or_just_beyond_an_edge_in_HSE06": [{"transition": "(-1/-2)", "above_valence_band_eV": {"HSE06": 1.44, "r2SCAN": 1.09, "r2SCAN_in_the_large_cell": 1.04}, "below_conduction_band_in_HSE06_eV": 0.0}], "parts_alone": {"C_S": {"stable_charges_in_HSE06": [0, -1, -2], "charge_transition_levels": [{"transition": "(0/-1)", "above_valence_band_eV": {"HSE06": 0.63, "r2SCAN": 0.38, "r2SCAN_in_the_large_cell": 0.37}, "below_conduction_band_in_HSE06_eV": 0.8}, {"transition": "(-1/-2)", "above_valence_band_eV": {"HSE06": 1.41, "r2SCAN": 1.06, "r2SCAN_in_the_large_cell": 1.03}, "below_conduction_band_in_HSE06_eV": 0.03}]}, "W_Mo": {"stable_charges_in_HSE06": [0], "charge_transition_levels": []}}, "states": [{"method": "HSE06", "charge": 0, "stable_for_fermi_levels_eV": [0.0, 0.64], "net_spin_μB": 0, "structure": "One W lies on a 6-fold site of Mo, with 1 C at 2.02 Å and 5 S at 2.39 to 2.43 Å. One C lies 0.74 Å from a 3-fold site of S, with 2 Mo at 2.01 Å, 1 W at 2.02 Å and 1 S at 2.46 Å. Those two atoms are 2.02 Å apart.", "energy_eV": {"HSE06": -4772.178}, "of_which_Kumagai_Oba_correction_eV": 0, "nearest_atoms": ["W 0.79 0.46 0.43", "C -0.79 -0.46 -0.43", "Mo -2.37 0.45 0.43", "Mo -0.79 -2.28 0.43", "S 2.40 -0.47 1.94", "S 0.80 2.32 1.94", "S 2.35 -0.46 -1.14", "S 0.77 2.26 -1.14", "S -0.79 -0.46 2.03", "Mo 3.96 0.45 0.38", "Mo 2.37 3.21 0.38", "Mo 2.38 -2.30 0.39", "Mo -0.79 3.21 0.39", "S -2.36 2.26 -1.14", "S 0.78 -3.17 -1.14", "S -3.93 -0.46 -1.14", "S -2.37 -3.17 -1.14"]}, {"method": "HSE06", "charge": -1, "stable_for_fermi_levels_eV": [0.64, 1.44], "net_spin_μB": 1, "structure": "One W lies on a 6-fold site of Mo, with 1 C at 2.04 Å, 5 S at 2.40 to 2.41 Å and 2 Mo at 3.07 Å. One C lies 0.57 Å from a 3-fold site of S, with 1 W at 2.04 Å, 2 Mo at 2.04 to 2.05 Å and 1 S at 2.64 Å. Those two atoms are 2.04 Å apart. Its largest moments, in μB, are 0.55 on C.", "energy_eV": {"HSE06": -4771.541}, "of_which_Kumagai_Oba_correction_eV": 0.186, "nearest_atoms": ["W 0.77 0.44 0.50", "C -0.77 -0.44 -0.50", "Mo -2.31 0.44 0.51", "Mo -0.77 -2.22 0.51", "S 0.80 2.26 -1.06", "S 2.36 -0.44 -1.06", "S 2.41 -0.45 2.01", "S 0.82 2.31 2.01", "S -0.77 -0.44 2.14", "S -2.33 2.26 -1.06", "S 0.79 -3.15 -1.06", "Mo 2.40 -2.28 0.47", "S -2.33 -3.15 -1.06", "Mo -0.77 3.22 0.47", "S -3.89 -0.44 -1.06", "Mo 2.40 3.21 0.46", "Mo 3.99 0.47 0.46"]}, {"method": "HSE06", "charge": -2, "stable_for_fermi_levels_eV": null, "net_spin_μB": 0, "structure": "One C lies 0.52 Å from a 3-fold site of S, with 1 W at 2.02 Å and 2 Mo at 2.02 Å. One W lies on a 6-fold site of Mo, with 1 C at 2.02 Å, 5 S at 2.41 to 2.42 Å and 2 Mo at 2.99 Å. Those two atoms are 2.02 Å apart.", "energy_eV": {"HSE06": -4770.101}, "of_which_Kumagai_Oba_correction_eV": 0.639}], "search": {"charges_tried": [-4, -3, -2, -1, 0, 1, 2], "r2SCAN_relaxations_in_the_small_cell": 289, "r2SCAN_relaxations_in_the_main_cell": 10, "HSE06_relaxations": 5}, "host_crystal": {"lattice": "measured (Physical Review B 65, 0921051, 2002), with the atoms relaxed in r²SCAN", "primitive_cell_Å": ["3.1690 0.0000 0.0000", "-1.5845 2.7444 0.0000", "0.0000 0.0000 12.3240"], "atoms_Å": ["Mo 0.0000 1.8296 3.0810", "Mo 1.5845 0.9148 9.2430", "S 0.0000 1.8296 7.6898", "S 1.5845 0.9148 4.6342", "S 1.5845 0.9148 1.5278", "S 0.0000 1.8296 10.7962"], "static_permittivity_in_r2SCAN_xx_yy_zz": [14.9, 14.9, 6.0], "supercells": {"small": {"atoms": 72, "nearest_image_Å": 11}, "main": {"atoms": 120, "nearest_image_Å": 12.7, "matrix": [[4, 0, 0], [0, -1, -1], [3, 5, 0]], "k_point": [0.23, 0.27, 0.25]}, "large": {"atoms": 240, "nearest_image_Å": 17.6}}}, "run_times": ["search of many r²SCAN relaxations, four at a time, in the small cell, 10 runs (72 atoms): 492 to 1,937 s each on 16 vCPUs (AMD EPYC).", "r²SCAN relaxation, in the main cell, 17 runs: 61 to 134 s each on 8 vCPUs (AMD EPYC).", "HSE06 band edges, in the primitive cell (6 atoms): 14 s on 32 vCPUs (AMD EPYC).", "r²SCAN band edges, in the primitive cell, 2 runs (6 atoms): 10 s each on 32 vCPUs (AMD EPYC).", "HSE06 relaxation, in the main cell, 6 runs: 6 to 12 s each on one H100.", "r²SCAN relaxation, in the large cell: 50 s on 32 vCPUs (AMD EPYC).", "r²SCAN relaxation, in the large cell, 3 runs: 6 to 8 s each on one H100."]}